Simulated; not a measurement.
{"formula": "Bi2TeSI2", "space_group": "Pm", "property": "spin–orbit splittings at the band edges", "method": {"name": "r²SCAN with spin–orbit coupling", "program": "dft", "known_error": "In our tests on 11 semiconductors with no atom heavier than tellurium, r²SCAN's split-off energies were typically 5% under the measured ones (in Carrier and Wei, arXiv:cond-mat/0403409), while its gaps are usually too narrow, and its spin splittings have had only one test against measurement (Sakano et al., arXiv:1205.3005)."}, "notes": ["The bands, and so the gap, were made self-consistent with spin–orbit coupling, with no atom moved.", "Coordinates of k are in the reciprocal axes of the conventional cell.", "The remaining notes are on the crystal's structure and ground state.", "Without spin–orbit coupling, the gap in r²SCAN+rVV10 of a compound of Pb, Bi or Po can be far wider than the real one, as it is in PbTe and Bi₂Te₃.", "With spin–orbit coupling a gap in r²SCAN+rVV10 is usually too narrow, so it needn't be nearer the real one than the gap without."], "structure": {"cell": {"a": 7.563, "b": 4.252, "c": 6.853, "beta": 90.43}, "sites": [["Bi", "1a", 0, 0, 0], ["Bi", "1b", 0.4404, 0.5, 0.0349], ["Te", "1a", 0.2915, 0, 0.3008], ["S", "1b", 0.1492, 0.5, 0.8062], ["I", "1a", 0.628, 0, 0.7397], ["I", "1b", 0.8126, 0.5, 0.2885]], "relaxed_in": "r²SCAN+rVV10", "starting_structure": "a calculated one from the Open Quantum Materials Database"}, "values": {"r²SCAN_gap_without_the_coupling_eV": 1.61, "r²SCAN_gap_with_the_coupling_eV": 0.68, "valence_top_at": "near k = (0.42, 0.08, 0)", "conduction_bottom_at": "near k = (0, 0.01, 0.5)", "valence_spin_splitting_meV": 160, "valence_spin_splitting_coefficient_α_eV_Å": 1.2, "conduction_spin_splitting_meV": 30, "conduction_spin_splitting_coefficient_α_eV_Å": 0.99}, "ground_state": {"method": "r²SCAN+rVV10", "program": "dft", "energy_above_hull_meV_per_atom": 30, "magnetic_order": "none"}, "notes_on_the_results": {"notes": ["Without the coupling, the conduction edge at the zone-boundary point k = (0, 0, 0.5) has three levels within 889 meV. With it, the second pair of levels there lies 1.49 eV higher than the first, and the third 1.77 eV higher. The closest fit to one threefold level has a split-off energy of 1.48 eV. That doesn't count as a value, since levels so far apart may be unrelated, and fit by chance.", "Without the coupling, the valence edge isn't a threefold level that lies clear of the other bands, so it gets no split-off energy.", "Spins at the valence edge: the band's two branches lie 163 meV apart. The edge lies 0.141 Å⁻¹ from the zone-boundary point k = (0.5, 0, 0), where time reversal makes them meet, and 80 meV higher than the band there. Near that point they part by 2αk, with a linear coefficient α of 1.20 eV Å along [0 1 0], 0.20 roughly along [1 0 0], and next to nothing at right angles to both. The spins keep mostly to one axis, roughly along [2 0 3]. Their component along it makes up 99% of their squared length, with each direction of k weighted by its splitting squared. Rashba's pattern makes up 44% of the spins' squared length, with the same weights.", "Spins at the conduction edge: the band's two branches lie 30 meV apart. The edge lies 0.015 Å⁻¹ from the zone-boundary point k = (0, 0, 0.5), where time reversal makes them meet, and 9.7 meV lower than the band there. Near that point they part by 2αk, with a linear coefficient α of 0.99 eV Å along [0 1 0], 0.61 along [1 0 0], and next to nothing at right angles to both. The spins circle round the point at right angles to k, in Rashba's pattern. Their component along any one axis makes up at most 54% of their squared length, with each direction of k weighted by its splitting squared. Rashba's pattern makes up 100% of the spins' squared length, with the same weights."]}, "run_times": {"this_property": ["r²SCAN single point, 2 runs (6 atoms): 9 s (48 k-points) and 19 s (168 k-points) on 4 vCPUs (Intel Xeon).", "r²SCAN single point with band energies, 4 runs (6 atoms, 48 k-points): from 14 s (bands at 15 k-points) to 43 s (bands at 94 k-points) on 4 vCPUs (Intel Xeon), summing to 1.7 min.", "r²SCAN+SOC single point with band energies (6 atoms, 48 k-points, with a search for the band edges over many further k-points): 51 s on 16 vCPUs (Intel Xeon).", "Together these used 22 vCPU-minutes."]}}